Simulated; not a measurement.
{"series": "W in place of Rh at the grain boundaries of RhAl (CsCl type)", "what_changes": "the boundary", "about": "These values are gathered from the members' own records, and the series may have further members that aren't given here. A pair of members is compared in the methods that have both. The methods disagree on it if two put it in opposite orders, each by more than any stated margin, and it's otherwise too close to tell if one is within that margin. Signs are counted likewise. A percentage is null where the mean size is within the margin. Agreement between methods doesn't show that they're right.", "quantities": [{"quantity": "segregation energy, in eV: the guest's lowest form at the boundary less its lowest in the bulk, so negative where it's bound", "methods_and_checks": ["r²SCAN relaxations, from a learned potential's search, with the other methods as single points on those structures, scaled to their own lattices. They're at 0 K, with one guest in a small periodic cell. A guest is kept to its named sort of site, in the bulk too, though it may prefer another. In our tests on 6 cases in conducting compounds, twice the area moved the lowest segregation energy by 0.03 eV on average (3% of the mean size, and at most 0.05 eV), and the change in the work of separation by 0.02 eV on average (2% of the mean size, and at most 0.03 eV). Harder searches on other potentials found a form over 0.05 eV lower, in the bulk or at the boundary, in 1 of 20 random cases, and on the faces in 1 of 20. The wider cells were of NiAl, RuAl and TiN, the searches were in those, ZrN and TaN, and neither had a silicide or an antisite. Too few measurements could be compared to pass or fail our segregation energies in conducting compounds. Against the only one, a loosely measured free energy in NiAl, r²SCAN bound the guest too strongly, by 438% of the measured size."], "members": [{"member": "Σ3 (112)[1-10] symmetric tilt boundary", "r²SCAN": -0.52, "PBEsol": -0.52, "RPBE": -0.47}, {"member": "Σ5 (310)[001] symmetric tilt boundary", "r²SCAN": -0.88, "PBEsol": -0.81, "RPBE": -0.71}, {"member": "Σ3 (111)[1-10] symmetric tilt boundary", "r²SCAN": -0.85, "PBEsol": -0.84, "RPBE": -0.73}], "agreement": {"margin": 0.05, "all methods": {"on_each_member's_sign": {"agree": 3, "disagree": 0}, "on_each_pair's_order": {"agree": 2, "disagree": 0, "too_close_to_tell": 1}}, "PBEsol against r²SCAN": {"on_each_member's_sign": {"agree": 3, "disagree": 0}, "on_each_pair's_order": {"agree": 2, "disagree": 0, "too_close_to_tell": 1}, "mean_difference": 0.0267, "mean_absolute_difference_as_percent_of_the_mean_size": 3.6, "mean_absolute_difference_in_changes_between_members_as_percent_of_their_mean_size": 19.4}, "RPBE against r²SCAN": {"on_each_member's_sign": {"agree": 3, "disagree": 0}, "on_each_pair's_order": {"agree": 2, "disagree": 0, "too_close_to_tell": 1}, "mean_difference": 0.113, "mean_absolute_difference_as_percent_of_the_mean_size": 15.1, "mean_absolute_difference_in_changes_between_members_as_percent_of_their_mean_size": 33.3}}}, {"quantity": "change in the ideal work of separation, in eV for each guest, when the boundary is parted into two free faces, with the guest in its lowest form on or just under either face", "methods_and_checks": ["r²SCAN relaxations, from a learned potential's search, with the other methods as single points on those structures, scaled to their own lattices. They're at 0 K, with one guest in a small periodic cell. A guest is kept to its named sort of site, in the bulk too, though it may prefer another. In our tests on 6 cases in conducting compounds, twice the area moved the lowest segregation energy by 0.03 eV on average (3% of the mean size, and at most 0.05 eV), and the change in the work of separation by 0.02 eV on average (2% of the mean size, and at most 0.03 eV). Harder searches on other potentials found a form over 0.05 eV lower, in the bulk or at the boundary, in 1 of 20 random cases, and on the faces in 1 of 20. The wider cells were of NiAl, RuAl and TiN, the searches were in those, ZrN and TaN, and neither had a silicide or an antisite. Too few measurements could be compared to pass or fail our changes to cohesion in conducting compounds. r²SCAN had the right sign for 0 of 2 guests that mechanical tests find to strengthen NiAl's boundaries, or for 2 of 2 with the guest left where the cut finds it. No other compound was checked."], "members": [{"member": "Σ3 (112)[1-10] symmetric tilt boundary", "r²SCAN": 0.82, "PBEsol": 0.76, "RPBE": 0.82}, {"member": "Σ5 (310)[001] symmetric tilt boundary", "r²SCAN": 0.85, "PBEsol": 0.79, "RPBE": 0.8}, {"member": "Σ3 (111)[1-10] symmetric tilt boundary", "note": "Relaxed again without the guest, the host of the form that the cut leaves ends in another form, 0.24 eV below the clean parted cell in r²SCAN. The guest's energies there count from that host. If it takes that form only once the guest has gone, they're too high by as much. So its faces are metastable, and the value of a guest that disturbs them is unsure by up to about 0.3 eV. ", "r²SCAN": 0.26, "PBEsol": 0.19, "RPBE": 0.21}], "agreement": {"margin": 0.05, "all methods": {"on_each_member's_sign": {"agree": 3, "disagree": 0}, "on_each_pair's_order": {"agree": 2, "disagree": 0, "too_close_to_tell": 1}}, "PBEsol against r²SCAN": {"on_each_member's_sign": {"agree": 3, "disagree": 0}, "on_each_pair's_order": {"agree": 2, "disagree": 0, "too_close_to_tell": 1}, "mean_difference": -0.0633, "mean_absolute_difference_as_percent_of_the_mean_size": 9.8, "mean_absolute_difference_in_changes_between_members_as_percent_of_their_mean_size": 1.7}, "RPBE against r²SCAN": {"on_each_member's_sign": {"agree": 3, "disagree": 0}, "on_each_pair's_order": {"agree": 2, "disagree": 0, "too_close_to_tell": 1}, "mean_difference": -0.0333, "mean_absolute_difference_as_percent_of_the_mean_size": 5.2, "mean_absolute_difference_in_changes_between_members_as_percent_of_their_mean_size": 8.5}}}]}